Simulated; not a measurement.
{"formula": "LaSb3O9", "space_group": "Cmcm", "property": "point defect", "of": {"defect": "interstitial O"}, "method": {"name": "HSE06 supercell at one k-point, with the atoms held where r²SCAN left them after a search in PBEsol, and corrected for its size", "program": "VASP 6.6.1, with our DFT code for the band gap and the permittivities, and pydefect 0.10.1 for the correction", "known_error": "This sort of defect wasn't checked systematically, but donors' levels deeper than 0.1 eV were 0.3 eV from measured ones on average, and anion vacancies' 0.5 eV."}, "notes": ["Charges from +2 to −2 were calculated, in a supercell of 104 atoms whose images lie 11.0 Å apart. There, at one mean-value k-point, away from Γ, VASP relaxed 18 defect structures with PBEsol, and then, with r²SCAN, the best at each charge that the defect held. A relaxation stops, often at its first step in the second functional, once it is predicted to gain under 4 meV more in the first or 8 meV in the second, and that gain is counted. One that runs out of steps may have up to 50 meV left. The size correction (after Kumagai and Oba) uses a static permittivity of 12.7 to 19.9 by axis.", "VASP then ran HSE06 on six of the defect's structures and on the perfect cell, with the atoms held. Those are the states that were stable in r²SCAN or might become so, and the hybrid hasn't tested any other charge. The valence-band top is the perfect cell's highest level, moved by r²SCAN's step from its k-point to the true top, and the gap of 3.5 eV is HSE06's by our DFT code. These values leave out spin–orbit coupling, which hardly changes the ground state's gap.", "Each charge's spin was chosen at a k-point that splits degenerate levels, and in PBEsol unless another came close there, so a higher one may be the true one. Only its likeliest places were calculated, so a lower one may have been missed. Only the nearest neighbours are listed, so longer bonds may be left out.", "The remaining notes are on the crystal's structure and ground state.", "The gap in r²SCAN is typically 20 to 30% too narrow, by our tests."], "caution": "Some of these results are doubtful; see the notes after them.", "values": {"host_band_gap_eV": 3.51, "stable_charges": [2, 1, 0, -2], "transition_levels": [{"charges": "+2/+1", "above_valence_band_eV": 0.78, "below_conduction_band_eV": 2.73}, {"charges": "+1/0", "above_valence_band_eV": 1.69, "below_conduction_band_eV": 1.82}, {"charges": "0/-2", "above_valence_band_eV": 2.69, "below_conduction_band_eV": 0.82}]}, "structure": {"cell": {"a": 6.556, "b": 8.894, "c": 11.816}, "sites": [["La", "4c", 0, 0.2552, 0.25], ["Sb", "4a", 0, 0, 0], ["Sb", "8f", 0, 0.3783, 0.5917], ["O", "4c", 0, 0.5607, 0.25], ["O", "8f", 0, 0.1638, 0.6151], ["O", "8f", 0, 0.3961, 0.074], ["O", "16h", 0.196, 0.112, 0.0984]], "relaxed_in": "r²SCAN", "starting_structure": "a measured one from the Crystallography Open Database"}, "ground_state": {"method": "r²SCAN", "program": "our DFT code", "energy_above_hull_meV_per_atom": 0, "magnetic_order": "none"}, "notes_on_the_results": {"notes": ["As the Fermi level rises through the gap, the defect's charge goes from +2 to +1, then 0, then −2. (+2/+1) lies 0.78 eV above the valence-band top and 2.73 eV below the conduction-band bottom. (+1/0) lies 1.69 eV above the valence-band top and 1.82 eV below the conduction-band bottom. (0/−2) lies 2.69 eV above the valence-band top and 0.82 eV below the conduction-band bottom. It takes more than one electron at once (negative U), and there the charge −1 lies 0.41 eV higher.", "Counting from the valence-band top, the study from r²SCAN's energies, in the same gap, has (+2/+1) at 0.71 eV; (+1/0) at 1.74 eV; (0/−2) at 2.48 eV.", "At a charge of −2, it has 2 Sb at 2.03 Å, 1 La at 2.26 Å and 3 O at 2.31 Å, and one O atom has moved 1.1 Å away from it. At a charge of 0, it has 1 O at 1.46 Å, and one O atom has moved 0.8 Å away from it. At a charge of +1, with one unpaired electron and 70% of the atoms' spin on one O, it has 1 O at 1.38 Å. At a charge of +2, it has 2 O at 1.46 Å.", "At a charge of +1, HSE06 leaves a force of 1.7 eV/Å, net of any in the perfect cell, on an atom, so that state might gain up to some tenths of an eV by relaxing.", "HSE06 often makes so wide a gap too narrow, by a few tenths of an eV or, in the widest, by over 2 eV, so levels may lie further from one edge or both than is given, and one just inside the true gap may be missed.", "The remaining notes are on the crystal's structure and ground state.", "The crystal's relaxation began in space group P2_1/m with 26 atoms in the primitive cell, and ended within 0.03 Å of the higher symmetry of space group Cmcm."]}, "run_times": {"this_property": ["Our DFT code, r²SCAN single point (26 atoms, 24 k-points): 29 s on 4 vCPUs (Intel Xeon).", "Our DFT code, r²SCAN single point (26 atoms, 120 k-points): 14 s on 16 vCPUs (AMD EPYC).", "Our DFT code, HSE06 single point (26 atoms, 24 k-points): 1.8 min on 16 vCPUs (AMD EPYC).", "Our DFT code, r²SCAN single point with band energies (26 atoms, 72 k-points, bands at 4 k-points): 9 s on 16 vCPUs (AMD EPYC).", "Our DFT code, r²SCAN DFPT Γ-point phonons, permittivity and Born charges with their ground state (26 atoms, 48 k-points, further k-points of its own for the field's response): 2.1 min on 16 vCPUs (AMD EPYC).", "pydefect, finite-size charge corrections, 29 runs: 2 to 7 s each on 4 vCPUs, summing to 79 s.", "Its runs, timed or not, include those on the perfect crystal, and the semilocal search for the defect's structures."]}}